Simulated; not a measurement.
{"formula": "Y2AgAl3", "space_group": "Cm", "property": "Bader charges", "method": {"name": "r²SCAN, with Bader's analysis of the density", "program": "our DFT code", "known_error": "In our tests on over 100 crystals, our DFT code's and VASP's mean charges of an element differed by 0.01 e in the median, and by about 0.3 e at most, in perchlorates, where our DFT code's match a calculation with all the electrons."}, "notes": ["Sites are numbered by element in the order of the structure's list, and are given only where an element's atoms differ by 0.05 e or more.", "A Bader charge is not an oxidation state: in a salt it's usually smaller, and in an alloy it also counts how the atoms share the space.", "Our own script averages the atoms' charges, and gives any maximum of the density on a bond between two like atoms of a non-metal or metalloid to those atoms.", "Electrons between the atoms, as in an electride, count as an atom's unless the density has a maximum there."], "caution": "The crystal's structure or ground state is in some doubt; see the notes after the results.", "structure": {"cell": {"a": 10.578, "b": 4.538, "c": 7.225, "beta": 132.39}, "sites": [["Y", "2a", 0, 0, 0], ["Y", "2a", 0.0728, 0, 0.5741], ["Ag", "2a", 0.3684, 0, 0.5674], ["Al", "2a", 0.3718, 0, 0.1663], ["Al", "2a", 0.6958, 0, 0.9883], ["Al", "2a", 0.6996, 0, 0.3998]], "relaxed_in": "r²SCAN", "starting_structure": "a calculated one from the Alexandria database"}, "values": {"mean_charges_e": {"Y": 1.55, "Ag": -1.82, "Al": -0.43}, "charges_of_unlike_sites_e": {"Al1": -0.77, "Al2": -0.49, "Al3": -0.03}, "mean_basin_volumes_Å3": {"Y": 17.0, "Ag": 28.8, "Al": 21.8}}, "ground_state": {"method": "r²SCAN", "program": "our DFT code", "energy_above_hull_meV_per_atom": 21, "magnetic_order": "ferromagnetic"}, "notes_on_the_results": {"notes": ["The remaining notes are on the crystal's structure and ground state.", "Learned potentials relaxed some other structures of this formula and put them higher, and DFT didn't calculate them, so one may still be lower.", "DFT often gives a metal weak moments that the real one lacks, so this one's may not be real."]}, "run_times": {"this_property": ["Our DFT code, r²SCAN single point with Bader charges (6 atoms, 768 k-points, spin-polarised): 48 s on 16 vCPUs (AMD EPYC)."]}}